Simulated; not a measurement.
{"formula": "Pt3Au2Ga8", "space_group": "Cmmm", "property": "orbital make-up of the electronic states", "method": {"name": "r²SCAN, with Löwdin's projections of the states", "program": "our DFT code", "known_error": "In our tests on 61 crystals, our DFT code and VASP agreed within 0.05 eV on a centre and 1 point on a share nine times in ten, but another choice of orbitals often changes a share by 10 to 60% of itself, and typically moves a centre by 0.1 eV, or by 0.3 for an early metal's d and 0.7 for a metal's p."}, "notes": ["Our DFT code projects the states on free atoms' orbitals, made orthogonal by Löwdin's method, and our own script averages over energy, so counts and shares are approximate.", "A shell's centre is the mean energy of the middle 80% of its filled states, over all its element's atoms, and its marks are the means around their 10% and 90% points. Its count includes its share of the bonds, so a formally empty shell has one too.", "Energies are from the Fermi level, and states are counted down to −12 eV, or −17 for Ga 4s and Ga 4p. A shell may have gaps between its marks, so its centre is a mean and needn't be a level. Weight in a distant band can pull a mark far out, and the centre too.", "Densities of states are of both spins, and are converged to about 5%, except beside narrow peaks and in dips. Those at the Fermi level are averaged over about 0.1 eV, so beside a steep edge they take in its tail.", "The rest of the states lies in shells that aren't named, such as most elements' outer s, or in no orbital, as between the atoms. Most metals' empty p shells aren't projected on, so their neighbours' counts and shares take in part of that weight.", "These states are calculated without spin–orbit coupling, which would split Au 5d and Pt 5d."], "structure": {"cell": {"a": 8.566, "b": 12.447, "c": 4.245}, "sites": [["Pt", "2a", 0, 0, 0], ["Pt", "4h", 0.248, 0, 0.5], ["Au", "4i", 0, 0.2572, 0], ["Ga", "4j", 0, 0.1312, 0.5], ["Ga", "4j", 0, 0.3851, 0.5], ["Ga", "8p", 0.2443, 0.3761, 0]], "relaxed_in": "r²SCAN", "starting_structure": "a calculated one from the Alexandria database"}, "values": {"filled_shells": {"Pt 5d": {"electrons_per_atom": 9.0, "centre_eV": -4.13, "lower_mark_eV": -6.4, "upper_mark_eV": -2.2}, "Au 5d": {"electrons_per_atom": 9.5, "centre_eV": -5.85, "lower_mark_eV": -7.3, "upper_mark_eV": -4.2}, "Ga 4s": {"electrons_per_atom": 1.2, "centre_eV": -6.82, "lower_mark_eV": -10.1, "upper_mark_eV": -1.2}, "Ga 4p": {"electrons_per_atom": 2.0, "centre_eV": -4.43, "lower_mark_eV": -8.9, "upper_mark_eV": -0.9}}, "states_at_the_fermi_level_per_eV_per_atom": 0.3, "mean_states_per_eV_per_atom_in_ranges_from_the_fermi_level": {"−1.5 to 0 eV": 0.31, "−0.3 to 0 eV": 0.29, "0 to 0.3 eV": 0.3, "0 to 1.5 eV": 0.31}, "shares_at_the_fermi_level_percent": {"Ga 4p": 51, "Pt 5d": 22, "Ga 4s": 15, "Au 5d": 4, "the rest": 8}, "states_at_the_fermi_level_per_eV_per_atom_of_its_element": {"Pt 5d": 0.29, "Au 5d": 0.071, "Ga 4s": 0.075, "Ga 4p": 0.25}}, "ground_state": {"method": "r²SCAN", "program": "our DFT code", "energy_above_hull_meV_per_atom": 105, "magnetic_order": "none"}, "notes_on_the_results": {"notes": ["Within 1.5 eV of the Fermi level the density of states, per eV and atom and averaged over about 0.1 eV, is highest (0.41) at the upper end of that range. Within 1.5 eV of the Fermi level it is lowest (0.27) at −1.10 eV.", "The remaining notes are on the crystal's structure and ground state.", "The crystal's relaxation began in space group P2/m with 13 atoms in the primitive cell, and ended within 0.03 Å of the higher symmetry of space group Cmmm."]}, "run_times": {"this_property": ["Our DFT code, r²SCAN single point with density of states (13 atoms, 225 k-points, 1,600-point k-mesh for the density of states): 1.9 min on 16 vCPUs (Intel Xeon)."]}}